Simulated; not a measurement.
{"subject": "Diffusion of one Rh adatom at an A step (with a square microfacet), with Ag in every second site of its edge, of Rh(111)", "series": ["Rh adatoms at an A step (with a square microfacet) of Rh(111), with a solute in its edge, in which the solute changes"], "substrate": "The cell has Ag₂Rh₇₈ and one adatom, in 10.69 × 11.02 Å at 90°, and is 24.1 Å high. It was cut from the fcc crystal (a = 3.780 Å in PBEsol), with close-packed rows along x, and its lowest 40 atoms are held. The slab is the vicinal (3 2 2) face, whose straight steps have no kinks and lie only four or five rows apart. The added element's arrangement is a chosen model, and wasn't compared with others, such as mixed, clustered or misfitted ones. The clean slab was relaxed in each semilocal method, also from one random shake, which found nothing lower by over 0.02 eV. No other reconstruction was tried, whatever the real face does.", "method": {"PBEsol": "Plane-wave PAW in the DFT code, with a cutoff of 420 eV (the middle of a smooth one), 3 × 3 k-points centred on Γ, Gaussian smearing of 0.15 eV extrapolated to zero, and a dipole correction. Spin is collinear, with a free moment. Each site and saddle is converged to 0.03 eV/Å on DFT's own forces, and each saddle's DFT curvature along its path is negative or nearly zero, unless a doubt says otherwise. Forces had an SCF tolerance of 1e-6 eV an atom, which is looser than the default. Each energy had the default, and the program's search for lower electronic states. In a magnetic slab that search keeps the order of the slab's moments.", "r²SCAN+rVV10": "Converged in the same way at its own lattice constant (+0.2%), with a cutoff of 450 eV. Its points began at PBEsol's, and it had no search of its own for other sites or paths.", "RPBE": "Converged in the same way at its own lattice constant (+1.9%), with a cutoff of 420 eV. Its points began at PBEsol's, and it had no search of its own for other sites or paths.", "search": "The learned potential PET-MAD-S v1.6.0, corrected to this case's 40 PBEsol points, proposed the structures. From 22 unlike places it found 8 sites and traced 7 paths between sites, and 3 exchanges with one surface atom, of which DFT followed the lowest if it came within about 0.6 eV of the hops. Every energy here is DFT's, but which sites a saddle joins, and the stability of each point in other directions, rest on that corrected potential.", "left_out": "The energies have no zero-point or thermal part, and no spin–orbit coupling. The cell is neutral, and the surface has no defects but those named."}, "known_errors": ["Against 5 measured barriers along steps, r²SCAN+rVV10's median error is 35% (0.27 eV), and against 10 measured Ehrlich–Schwoebel barriers it is 0.15 eV (120% of their mean size), with 0.68 eV the worst. PBEsol's are 39% and 136%, and RPBE's 30% and 98%. Always guessing the median measured value would err by 18% and 0.05 eV (44%), so both miss our marks. It was noticed afterwards that one measured descent probably counts from a trap at the step's brink. Counted so, r²SCAN+rVV10's median error falls to 0.10 eV (85%), which still misses. Real steps have kinks, at which descent can be easier. On flat faces, mostly of metals, r²SCAN+rVV10's barriers have a median error of 26% against 87 measurements, which misses our mark of 20%.", "Against 26 measured adsorption energies of metal atoms, nearly all on metals, r²SCAN+rVV10's median error is 26% (0.53 eV; always guessing the measured median gives 15%), and it binds too strongly in 21. That misses our mark of 10%.", "A harder search from other starts, begun on another potential, was made for 7 random cases of this sort (1 slower one had not ended, and may do worse). It changed none of 27 barriers by over 0.03 eV, and 1 more had a value in only one of the searches. Rearranged structures are only met by chance, and it met one over 0.1 eV below the usual search's lowest in none of those cases.", "In 4 random cases at steps, one more layer with a finer k-mesh and more vacuum changed barriers by a mean of 0.02 eV (4% of their mean size) and at most 0.05 eV, and adsorption energies by a mean of 0.01 eV (1% or less of their mean size) and at most 0.01 eV. It changed one case's Ehrlich–Schwoebel barriers by more, from +0.09 to -0.06 eV by a hop, and from -0.07 to -0.16 by exchange. Wider terraces weren't tried. "], "meanings": "An adsorption energy is from the clean slab and the free atom, and is negative where the atom binds. The terrace's hop runs along the step, between the first and second rows behind the edge's own. A barrier for descending counts from the lowest site at the brink, or from the terrace's if the brink has none. An Ehrlich–Schwoebel barrier is the descent's saddle less that of the terrace's hop. In an exchange the adatom takes the place of an atom of the edge, and pushes it out to the step's foot. Exchange on the terrace and along the foot isn't covered, though on some (100) faces it is the terrace's easier move.", "doubts": ["Some of these results are doubtful; see the notes after them."], "energies_eV": {"barrier for hopping on the terrace": {"PBEsol": 0.207, "RPBE": 0.178}, "barrier for hopping along the step's foot": {"PBEsol": 0.798, "r²SCAN+rVV10": 0.692, "RPBE": 0.682}, "barrier for descending by a hop": {"PBEsol": 1.372, "r²SCAN+rVV10": 1.155, "RPBE": 1.119}, "Ehrlich–Schwoebel barrier, by a hop": {"PBEsol": 1.13, "r²SCAN+rVV10": 0.975, "RPBE": 0.897}, "barrier for descending by exchange": {"PBEsol": 0.386, "r²SCAN+rVV10": 0.377, "RPBE": 0.357}, "Ehrlich–Schwoebel barrier, by exchange": {"PBEsol": 0.144, "r²SCAN+rVV10": 0.197, "RPBE": 0.136}, "energy at the step's foot, from the terrace": {"PBEsol": -1.076, "r²SCAN+rVV10": -0.939, "RPBE": -0.822}, "adsorption energy at the step's foot": {"PBEsol": -6.044, "r²SCAN+rVV10": -5.199, "RPBE": -4.478}, "adsorption energy in the rearranged structure": {"PBEsol": -6.816}}, "agreement_between_methods": ["The barrier for hopping along the step's foot spans 0.116 eV among these 3 methods, or 16% of their mean size.", "The adsorption energy at the step's foot spans 1.566 eV among these 3 methods, or 30% of their mean size.", "Of descent by a hop and descent by exchange, descent by exchange is lower in PBEsol, r²SCAN+rVV10 and RPBE.", "They agree on the sign of each energy that more than one of them gives."], "rates_per_second": {"about": "At 25, 100, 250 and 400 °C, for crossing one copy of that saddle from the site that its barrier counts from, by transition-state theory with no tunnelling or recrossing. Every method takes PBEsol's prefactors, which treat the adatom alone, on a held slab, as a quantum harmonic oscillator. The prefactors haven't been checked against measurements, and an error of 0.1 eV in a barrier changes a rate 49-fold at 25 °C and 5.6-fold at 400 °C.", "hopping on the terrace": {"prefactor": "2.5e12, 2.5e12, 2.5e12, 2.5e12 (from vibrations of 2.9, 2.9 and 5.8 THz at the site, and 3.3 and 6.0 THz across the saddle)", "PBEsol": "7.8e8, 3.9e9, 2.5e10, 6.9e10", "r²SCAN+rVV10": "4.5e7, 4.1e8, 4.9e9, 2.0e10", "RPBE": "2.4e9, 9.7e9, 4.7e10, 1.1e11", "fastest_over_slowest": "53, 24, 9.6, 5.8"}, "hopping along the step's foot": {"prefactor": "3.8e12, 3.8e12, 3.8e12, 3.8e12 (from vibrations of 3.2, 4.0 and 5.5 THz at the site, and 3.5 and 5.5 THz across the saddle)", "PBEsol": "1.2e-1, 6.3e1, 7.7e4, 4.0e6", "r²SCAN+rVV10": "7.6e0, 1.7e3, 8.1e5, 2.5e7", "RPBE": "1.1e1, 2.3e3, 1.0e6, 2.9e7", "fastest_over_slowest": "91, 37, 13, 7.4"}, "descending by a hop": {"prefactor": "2.4e12, 2.4e12, 2.4e12, 2.4e12 (from vibrations of 2.4, 2.5 and 6.2 THz at the site, and 2.8 and 5.7 THz across the saddle)", "PBEsol": "1.5e-11, 7.0e-7, 1.4e-1, 1.3e2", "r²SCAN+rVV10": "7.1e-8, 5.9e-4, 1.8e1, 5.3e3", "RPBE": "2.9e-7, 1.8e-3, 3.9e1, 9.9e3", "fastest_over_slowest": "1.9e4, 2.6e3, 2.7e2, 78"}, "descending by exchange": {"prefactor": "2.5e12, 2.5e12, 2.5e12, 2.5e12 (assumed to be that for hopping on the terrace, so these rates may be tenfold off or more)", "PBEsol": "7.3e5, 1.5e7, 4.7e8, 3.2e9", "r²SCAN+rVV10": "1.0e6, 2.0e7, 5.7e8, 3.7e9", "RPBE": "2.3e6, 3.7e7, 8.9e8, 5.2e9", "fastest_over_slowest": "3.1, 2.5, 1.9, 1.6"}}, "sites_and_saddles_in_PBEsol": {"terrace site": {"nearest_neighbours_A": "1 Rh at 2.43, 2 Rh at 2.44", "distance_beyond_the_edge's_row_A": -3.02, "height_over_the_edge's_row_A": 1.89, "most_displaced_atom_of_the_slab": "Rh, by 0.11 Å", "adatom's_Bader_charge_e": 0.0, "adatom's_Hirshfeld_moment_muB": 0.0, "change_in_the_work_function_eV": -0.33, "atoms_around_the_adatom_A": "Rh 0.00 0.00 0.00; Rh 0.00 1.22 -2.10; Rh -1.41 -1.17 -1.61; Rh 1.42 -1.17 -1.61; Rh -2.67 1.12 -2.09; Rh 2.68 1.12 -2.09; Ag 0.00 -3.48 -1.00; Rh 0.00 -0.83 -3.91"}, "saddle on the terrace": {"energy_over_the_terrace_site_eV": 0.207, "nearest_neighbours_A": "2 Rh at 2.40", "distance_beyond_the_edge's_row_A": -3.38, "height_over_the_edge's_row_A": 1.96, "most_displaced_atom_of_the_slab": "Rh, by 0.11 Å", "adatom's_Bader_charge_e": 0.0, "adatom's_Hirshfeld_moment_muB": 0.0, "change_in_the_work_function_eV": -0.32, "adatom's_rough_share_of_the_motion_along_the_path": 0.96, "atoms_around_the_adatom_A": "Rh 0.00 0.00 0.00; Rh 0.75 0.83 -2.12; Rh -0.67 -1.55 -1.70; Rh -1.91 0.74 -2.03; Rh 2.00 -1.44 -1.62; Rh 0.71 -3.71 -1.25; Rh -3.31 -1.48 -1.66; Rh -0.61 3.04 -2.55; Rh 3.41 0.75 -2.10; Rh 0.73 -1.19 -3.94"}, "site at the brink": {"energy_over_the_terrace_site_eV": -0.036, "nearest_neighbours_A": "1 Rh at 2.44, 2 Rh at 2.47", "distance_beyond_the_edge's_row_A": -1.43, "height_over_the_edge's_row_A": 1.98, "most_displaced_atom_of_the_slab": "Rh, by 0.05 Å", "adatom's_Bader_charge_e": -0.03, "adatom's_Hirshfeld_moment_muB": 0.0, "change_in_the_work_function_eV": -0.3, "atoms_around_the_adatom_A": "Rh 0.00 0.00 0.00; Rh 0.00 -1.80 -1.66; Rh 1.34 0.45 -2.03; Rh -1.34 0.45 -2.03; Ag -2.67 -1.91 -1.38; Ag 2.67 -1.91 -1.38; Rh 0.00 2.66 -2.50"}, "saddle of the descent by a hop": {"energy_over_the_terrace_site_eV": 1.337, "nearest_neighbours_A": "1 Rh at 2.27, 1 Ag at 2.62", "distance_beyond_the_edge's_row_A": 1.0, "height_over_the_edge's_row_A": 1.85, "most_displaced_atom_of_the_slab": "Ag, by 0.09 Å", "adatom's_Bader_charge_e": 0.02, "adatom's_Hirshfeld_moment_muB": 0.87, "cell's_moment_muB": 1.27, "change_in_the_work_function_eV": -0.3, "adatom's_rough_share_of_the_motion_along_the_path": 0.97, "atoms_around_the_adatom_A": "Rh 0.00 0.00 0.00; Rh -0.82 0.65 -2.01; Ag 1.92 0.47 -1.72; Rh 0.51 2.85 -2.41; Ag -3.48 0.48 -1.75; Rh -0.83 -1.42 -3.68"}, "saddle of the descent by exchange": {"energy_over_the_terrace_site_eV": 0.351, "nearest_neighbours_A": "1 Rh at 2.35, 1 Ag at 2.55, 1 Rh at 2.61", "distance_beyond_the_edge's_row_A": -1.05, "height_over_the_edge's_row_A": 1.83, "most_displaced_atom_of_the_slab": "Ag, by 0.48 Å", "adatom's_Bader_charge_e": -0.04, "adatom's_Hirshfeld_moment_muB": 0.0, "change_in_the_work_function_eV": -0.24, "adatom's_rough_share_of_the_motion_along_the_path": 0.83, "atoms_around_the_adatom_A": "Rh 0.00 0.00 0.00; Rh 0.55 0.97 -2.06; Ag -0.95 -1.97 -1.32; Rh 1.69 -1.30 -1.50; Rh -2.06 0.77 -1.92; Rh 3.19 0.85 -2.00; Rh 0.53 -1.17 -3.78; Rh -0.82 3.09 -2.45; Rh -3.53 -1.38 -1.58"}, "site at the step's foot": {"energy_over_the_terrace_site_eV": -1.076, "nearest_neighbours_A": "1 Rh at 2.48, 1 Rh at 2.55, 1 Rh at 2.56, 1 Rh at 2.59, 1 Ag at 2.71", "distance_beyond_the_edge's_row_A": 2.35, "height_over_the_edge's_row_A": -0.06, "most_displaced_atom_of_the_slab": "Ag, by 0.11 Å", "adatom's_Bader_charge_e": -0.02, "adatom's_Hirshfeld_moment_muB": 0.0, "change_in_the_work_function_eV": -0.08, "atoms_around_the_adatom_A": "Rh 0.00 0.00 0.00; Rh -1.26 0.27 -2.12; Rh -1.16 2.24 -0.39; Rh 1.46 0.26 -2.08; Rh 0.10 -1.99 -1.65; Ag 1.52 2.24 -0.08; Rh 0.12 2.54 -2.60; Rh -2.56 -2.00 -1.69; Rh 2.80 -2.00 -1.70"}, "saddle along the step's foot": {"energy_over_the_terrace_site_eV": -0.278, "nearest_neighbours_A": "1 Rh at 2.41, 1 Rh at 2.45, 1 Rh at 2.74, 1 Ag at 2.76", "distance_beyond_the_edge's_row_A": 2.9, "height_over_the_edge's_row_A": -0.17, "most_displaced_atom_of_the_slab": "Rh, by 0.11 Å", "adatom's_Bader_charge_e": -0.01, "adatom's_Hirshfeld_moment_muB": 0.0, "change_in_the_work_function_eV": -0.11, "adatom's_rough_share_of_the_motion_along_the_path": 0.93, "atoms_around_the_adatom_A": "Rh 0.00 0.00 0.00; Rh 0.40 0.87 -2.21; Rh -1.00 -1.47 -1.69; Rh 1.70 -1.40 -1.63; Ag 0.40 2.73 -0.12; Rh -2.27 0.83 -2.03; Rh -2.27 2.87 -0.38; Rh 3.07 0.85 -2.08; Rh 0.39 -3.71 -1.24; Rh 0.39 -1.10 -3.99; Rh -0.96 3.11 -2.60"}, "rearranged structure": {"energy_over_the_terrace_site_eV": -1.848, "nearest_neighbours_A": "1 Rh at 2.59, 4 Rh at 2.60, 1 Rh at 2.62, 1 Rh at 2.68, 1 Ag at 2.79", "distance_beyond_the_edge's_row_A": -0.02, "height_over_the_edge's_row_A": 0.01, "most_displaced_atom_of_the_slab": "Ag, by 2.61 Å, with its neighbours 1 Rh at 2.71, 1 Rh at 2.73, 2 Rh at 2.76, 1 Rh at 2.79 Å", "adatom's_Bader_charge_e": -0.06, "adatom's_Hirshfeld_moment_muB": 0.0, "change_in_the_work_function_eV": -0.08, "atoms_around_the_adatom_A": "Rh 0.00 0.00 0.00; Rh 2.59 -0.04 0.00; Rh 1.33 2.19 -0.42; Rh 1.34 0.20 -2.22; Rh -1.35 0.20 -2.21; Rh -1.34 2.19 -0.42; Rh -2.62 -0.01 0.01; Rh 0.02 -2.06 -1.71; Ag -1.32 -2.37 0.63; Rh -0.01 2.50 -2.68; Rh 2.67 -2.07 -1.67; Rh -2.71 -2.06 -1.69"}}, "clean_surface": {"work_function_eV": {"PBEsol": 5.0, "r²SCAN+rVV10": 4.91, "RPBE": 4.67}, "largest_Hirshfeld_moment_of_an_atom_muB": {"PBEsol": 0.0, "r²SCAN+rVV10": 0.79, "RPBE": 0.0}}, "free_atom": {"moment_muB": {"PBEsol": 3.0, "r²SCAN+rVV10": 3.0, "RPBE": 3.0}}, "notes_on_the_results": {"doubts": ["The search met a structure in which the atom has gone beneath the surface, or displaced or reacted with its atoms, and which is 0.77 eV lower in PBEsol. So any barriers are those of a metastable adatom. In PBEsol that structure is the exchange's end.", "For the site at the brink, the program warned in r²SCAN+rVV10 that it couldn't confirm the electronic state as the lowest.", "The clean slab is magnetic in r²SCAN+rVV10 (up to 0.79 μB on an atom), but not in PBEsol and RPBE. That magnetism may be an error of the functional, which its values then carry."]}, "run_times": ["r²SCAN+rVV10 relaxation of a bulk metal in the DFT code (1 atoms): 9 s on 8 vCPUs (AMD EPYC).", "r²SCAN+rVV10 relaxation of a clean slab (80 atoms): 3,005 s on 16 vCPUs (AMD EPYC).", "PBEsol relaxation of a bulk metal in the DFT code (1 atoms): 8 s on 8 vCPUs (AMD EPYC).", "PBEsol relaxation of a clean slab, 2 runs (80 atoms): 126 to 338 s each on 16 vCPUs (AMD EPYC).", "search for sites and paths on the learned potential PET-MAD-S v1.6.0 (81 atoms): 612 s on 8 vCPUs (AMD EPYC).", "PBEsol single points that steer the search in the DFT code, 10 runs (81 atoms): 145 to 295 s each on 16 vCPUs (AMD EPYC, Intel Xeon).", "search for sites and paths on the learned potential PET-MAD-S v1.6.0, corrected to the DFT points so far, 3 runs (81 atoms): 246 to 335 s each on 8 vCPUs (AMD EPYC).", "PBEsol points that settle a minimum, and its search for lower states, in the DFT code, 4 runs (81 atoms): 317 to 976 s each on 16 vCPUs (AMD EPYC, Intel Xeon).", "PBEsol points that settle a saddle, and its search for lower states, in the DFT code, 5 runs (81 atoms): 624 to 961 s each on 16 vCPUs (AMD EPYC, Intel Xeon).", "PBEsol single point of a clean slab, with the search for lower states, in the DFT code (80 atoms): 289 s on 16 vCPUs (AMD EPYC).", "PBEsol states of a free atom in the DFT code (1 atoms): 15 s on 8 vCPUs (AMD EPYC).", "PBEsol single points for the adatom's vibrations in the DFT code, 6 runs (81 atoms): 156 to 390 s each on 16 vCPUs (AMD EPYC).", "r²SCAN+rVV10 single point of a clean slab, with the search for lower states, in the DFT code (80 atoms): 753 s on 16 vCPUs (Intel Xeon).", "r²SCAN+rVV10 states of a free atom in the DFT code (1 atoms): 35 s on 8 vCPUs (AMD EPYC).", "r²SCAN+rVV10 points that settle a minimum, and its search for lower states, in the DFT code, 3 runs (81 atoms): 992 to 2,078 s each on 16 vCPUs (AMD EPYC).", "r²SCAN+rVV10 points that settle a saddle, and its search for lower states, in the DFT code, 5 runs (81 atoms): 883 to 3,285 s each on 16 vCPUs (AMD EPYC, Intel Xeon).", "RPBE relaxation of a bulk metal in the DFT code (1 atoms): 8 s on 8 vCPUs (AMD EPYC).", "RPBE relaxation of a clean slab, 2 runs (80 atoms): 123 to 356 s each on 16 vCPUs (AMD EPYC).", "RPBE single point of a clean slab, with the search for lower states, in the DFT code (80 atoms): 553 s on 16 vCPUs (Intel Xeon).", "RPBE states of a free atom in the DFT code (1 atoms): 13 s on 8 vCPUs (AMD EPYC).", "RPBE points that settle a minimum, and its search for lower states, in the DFT code, 3 runs (81 atoms): 490 to 705 s each on 16 vCPUs (AMD EPYC, Intel Xeon).", "RPBE points that settle a saddle, and its search for lower states, in the DFT code, 5 runs (81 atoms): 617 to 1,048 s each on 16 vCPUs (AMD EPYC, Intel Xeon)."]}